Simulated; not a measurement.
{"formula": "Ti2V3Mn", "space_group": "R-3m", "property": "relaxed structure and formation energy", "method": {"name": "r²SCAN", "program": "dft", "known_error": "On alloys and other crystals with few anions or none in our tests, it missed measured formation enthalpies by 0.05 eV per atom and volumes by 1.5% on average. Its competing phases and elements may have used any of our builds. Put on one zero, their energies agreed within 0.13 meV per atom in nine of ten, but about one magnetic run in fifty ended in another state."}, "notes": ["A learned potential took the relaxation's first steps, and DFT finished it. No distortion of lower symmetry was looked for, except any that an order of spins or orbitals brings, so the crystal may be unstable against one.", "The hull is built from a list of measured and predicted phases of these elements, in the same method. Most of those were relaxed by a learned potential and then loosely by DFT, which in a few left the potential's cell as it was.", "In our tests the cohesive energies of 22 transition metals missed by 0.4 eV per atom on average, and a compound carries its elements' errors in proportion.", "The states at the Fermi level are averaged over about 0.1 eV.", "The formation energy is relative to ω-Ti (lower in r²SCAN than its usual form), bcc V and antiferromagnetic δ-Mn (lower in r²SCAN than its usual form).", "Our list of phases has no other structure of this formula, so none was compared."], "values": {"formation_energy_eV_per_atom": -0.043, "energy_above_hull_meV_per_atom": 40, "cohesive_energy_eV_per_atom": 4.48, "band_gap_eV": 0.0, "states_at_fermi_level_per_eV_per_atom": 1.15, "unenhanced_sommerfeld_coefficient_mJ_per_K2_per_mol_of_atoms": 2.71, "density_g_per_cm3": 5.94, "volume_Å3_per_atom": 14.15, "magnetic_order": "none", "dimensions_of_bonding": 3, "is_polar": false, "nearest_neighbours_Å": {"V–Mn": 2.39, "Ti–V": 2.77}, "neighbours": {"Ti": "9 V (3 at 2.77 and 6 at 2.92 Å), 4 Ti (1 at 2.85 and 3 at 3.09 Å) and 3 Mn at 2.98 Å", "V": "2 Mn at 2.39 Å, 4 V at 2.55 Å and 6 Ti (2 at 2.77 and 4 at 2.92 Å) [icosahedron]", "Mn": "6 V at 2.39 Å and 6 Ti at 2.98 Å [distorted icosahedron]"}, "lowest_mixture_of_other_formulas": [{"formula": "TiV2", "space_group": "I4/mmm", "share_of_atoms": 0.5, "formation_energy_eV_per_atom": -0.016, "structure_is_from": "Alexandria"}, {"formula": "VMn", "space_group": "Pm-3m", "share_of_atoms": 0.333, "formation_energy_eV_per_atom": -0.224, "structure_is_from": "the Materials Project"}, {"formula": "Ti", "share_of_atoms": 0.167}], "energy_above_that_mixture_meV_per_atom": 40}, "structure": {"cell": {"a": 5.1, "c": 11.306}, "sites": [["Ti", "6c", 0, 0, 0.3741], ["V", "9d", 0.5, 0, 0.5], ["Mn", "3a", 0, 0, 0]], "relaxed_in": "r²SCAN", "before_relaxation": {"source": "a guess, made by putting other elements into another crystal's structure, and relaxing or resizing it with learned potentials", "space_group": "R-3m", "cell": {"a": 5.064, "c": 11.465}, "sites": [["Ti", "6c", 0, 0, 0.3745], ["V", "9d", 0.5, 0, 0.5], ["Mn", "3a", 0, 0, 0]]}}, "notes_on_the_results": {"notes": ["The relaxed crystal is itself among the listed phases, one built by analogy with a form of Ti₂Cr₃Mn.", "No lower state came from starting with parallel or opposed spins. The first, coarse run had moments, which died in the relaxation."]}, "run_times": {"relaxation_and_ground_state": ["The learned potential PET-OMat, first guess at the structure, which DFT may not use (6 atoms): 10 s on 4 vCPUs (Intel Xeon).", "r²SCAN single point, 15 runs: from 7 s (6 atoms, 8×8×8 k-mesh, light settings) to 56 s (12 atoms, 256 k-points, spin-polarised, light settings) on 4 vCPUs (AMD EPYC), summing to 5.7 min.", "r²SCAN single point, 9 runs (12 atoms, 256 k-points, spin-polarised, light settings): 16 to 43 s each on 16 vCPUs (AMD EPYC), summing to 3.6 min.", "r²SCAN relaxation, 4 runs (6 atoms, spin-polarised): from 15 s (8×8×8 k-mesh, 8 steps) to 24 s (500 k-points, 10 steps) on 16 vCPUs (AMD EPYC), summing to 76 s.", "r²SCAN single point (6 atoms, 8×8×8 k-mesh, spin-polarised, light settings): 39 s on 4 vCPUs (AMD EPYC).", "r²SCAN single point with band energies (6 atoms, 8×8×8 k-mesh, bands at 278 k-points): 13 s on 4 vCPUs (AMD EPYC).", "Together these used 1.7 vCPU-hours."]}}